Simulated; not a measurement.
{"formula": "Au2InGa3", "space_group": "P-1", "property": "plasma frequency and Fermi velocity", "method": {"name": "r²SCAN", "program": "The DFT code and BoltzTraP2 26.3.1", "known_error": "In our tests on 28 metals, its plasma frequencies missed the measured ones by 13% in the median and were mostly too high, most of all in the magnets Fe and FeSn, at 1.7 and 2.6 times the measured."}, "notes": ["BoltzTraP2 interpolated the bands from 3810 irreducible k-points. The sums over the Fermi surface are at 300 K, without spin–orbit coupling. The plasma frequency is Drude's, unscreened. All electrons are taken to have one mean free path λ, which isn't calculated. Correlations that make electrons heavier are left out."], "caution": "The crystal's structure or ground state is in some doubt; see the notes after the results.", "values": {"plasma_frequency_eV": 5.77, "rms_fermi_velocity_1e5_m_per_s": 8.95, "resistivity_times_mean_free_path_1e-16_ohm_m2": 13.9, "lowest_plasma_frequency_eV": 4.29, "highest_plasma_frequency_eV": 6.65, "resistivity_times_mean_free_path_along_best_axis_1e-16_ohm_m2": 10.6, "resistivity_times_mean_free_path_along_worst_axis_1e-16_ohm_m2": 23.0}, "structure": {"cell": {"a": 3.912, "b": 8.271, "c": 8.328, "alpha": 61.37, "beta": 80.84, "gamma": 89.52}, "sites": [["Au", "2i", 0.0015, 0.308, -0.0046], ["Au", "2i", 0.3288, 0.7823, 0.4465], ["In", "2i", 0.3988, 0.3745, 0.2204], ["Ga", "2i", 0.1451, 0.9685, 0.6571], ["Ga", "2i", 0.1662, 0.3983, 0.6352], ["Ga", "2i", 0.4522, 0.8333, 0.1022]], "relaxed_in": "r²SCAN", "starting_structure": "a calculated one from the Alexandria database"}, "ground_state": {"method": "r²SCAN", "program": "dft", "energy_above_hull_meV_per_atom": 101, "magnetic_order": "none"}, "notes_on_the_results": {"notes": ["The plasma frequency is 6.65 eV at 28° from a, 6.11 at 18° from [10−1] and 4.29 at 11° from b, with a root mean square of 5.77. On their own k-mesh, these sums have 0.31 states per eV and atom at the Fermi level.", "The resistivity times λ is 10.6 × 10⁻¹⁶ Ω m² at 31° from a, 12.9 at 19° from [10−1] and 23.0 at 11° from b, with a harmonic mean of 13.9.", "The remaining notes are on the crystal's structure and ground state.", "Another structure of this formula, one from OQMD in space group P-4m2, lies 77 meV per atom below the crystal."]}, "run_times": {"this_property": ["r²SCAN single point with band energies, 11 runs (12 atoms, 200 k-points): from 22 s (bands at 182 k-points) to 90 s (bands at 661 k-points) on 16 vCPUs (Intel Xeon), summing to 9.4 min.", "BoltzTraP2, band interpolation and Boltzmann transport, 3 runs (12 atoms): from 8 s (7 bands, 182 irreducible k-points) to 15 s (8 bands, 1,322 irreducible k-points) on 4 vCPUs (Intel Xeon), summing to 34 s.", "BoltzTraP2, band interpolation and Boltzmann transport (12 atoms, 8 bands, 3,810 irreducible k-points): 41 s on 32 vCPUs (AMD EPYC).", "Together these used 2.9 vCPU-hours."]}}